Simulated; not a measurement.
{"formula": "YBiO3", "space_group": "Pnma", "property": "point defect", "of": {"defect": "interstitial H"}, "method": {"name": "r²SCAN supercell at one k-point, searched from several starting structures in PBEsol, corrected for its size, and set against HSE06's band edges", "program": "VASP 6.6.1, with our DFT code for the band edges and the permittivity, and pydefect 0.10.1 for the correction"}, "notes": ["Charges from +1 to −3 were calculated, in a supercell of 80 atoms whose images lie 11.5 Å apart. There, at one mean-value k-point, away from Γ, VASP relaxed 18 defect structures with PBEsol, and then, with r²SCAN, the best at each charge that the defect held. A relaxation stops, often at its first step in the second functional, once it is predicted to gain under 4 meV more in the first or 8 meV in the second, and that gain is counted. One that runs out of steps may have up to 50 meV left. The size correction (after Kumagai and Oba) uses a static permittivity of 22 to 39 by axis.", "The band edges are HSE06's, by our DFT code, 3.9 eV apart. Aligned by the mean electrostatic potential, HSE06's valence-band top lies 0.44 eV below r²SCAN's, and its conduction-band bottom 0.16 eV above r²SCAN's, whose gap is 3.34 eV with the supercell's settings. These values leave out spin–orbit coupling, which narrows the ground state's gap by 0.40 eV. Unless it is said below, a deep level stays put while those edges move, so its depth changes by that edge's shift.", "Only its likeliest places were calculated, so a lower one may have been missed. Only the nearest neighbours are listed, so longer bonds may be left out.", "The remaining notes are on the crystal's structure and ground state.", "With spin–orbit coupling a gap in r²SCAN is usually too narrow, so it needn't be nearer the real one than the gap without."], "caution": "Some of these results are doubtful; see the notes after them.", "structure": {"cell": {"a": 6.233, "b": 8.395, "c": 5.755}, "sites": [["Y", "4a", 0, 0, 0], ["Bi", "4c", 0.0302, 0.25, 0.4875], ["O", "4c", 0.4486, 0.25, 0.6484], ["O", "8d", 0.1798, 0.567, 0.6638]], "relaxed_in": "r²SCAN", "starting_structure": "a calculated one from the Alexandria database"}, "values": {"stable_charges": null, "transition_levels": null, "formation_energy_with_fermi_level_at_valence_band_top_eV": null, "formation_energy_with_fermi_level_in_mid_gap_eV": null}, "ground_state": {"method": "r²SCAN", "program": "our DFT code", "energy_above_hull_meV_per_atom": 53, "magnetic_order": "none"}, "notes_on_the_results": {"notes": ["The defect's levels aren't settled, since at a charge of −3 the whole cell rearranged. Started from the same rearrangement, the perfect supercell gains nothing that matters in PBEsol, so the rearrangement is the defect's own, and reaches too far for this cell.", "The study goes on without counting those runs of the defect, so none of the numbers below is settled. As the Fermi level rises through the gap, the defect's charge goes from +1 to −1, then −3. (+1/−1) lies 2.48 eV above the valence-band top and 1.46 eV below the conduction-band bottom. It takes more than one electron at once (negative U), and there the charge 0 lies 0.31 eV higher with its electron self-trapped (and its self-interaction taken out). (−1/−3) lies 2.98 eV above the valence-band top and 0.97 eV below the conduction-band bottom. It takes more than one electron at once (negative U), and there the charge −2 lies 0.41 eV higher. A missing state could only deepen the donor level.", "At a charge of +1, it has 1 O at 1.00 Å. At a charge of −1, it has 2 Bi at 1.86 to 2.49 Å and 1 Y at 2.68 Å, and one O atom has moved 1.2 Å away from it. At a charge of −3, it has 1 Bi at 1.98 Å, 2 Y at 2.36 to 2.42 Å and 1 O at 2.36 Å, and one O atom has moved 1.1 Å off its site.", "Formation energy, not settled: 0.88 eV with the Fermi level in mid-gap (−1.09 eV at the valence-band top and −2.00 eV at the conduction-band bottom), under the conditions of growth that favour the defect most, with a chemical potential, counted from the element at 0 K, of −0.71 eV for H, in equilibrium with H₂ gas at 1000 K and 1 bar. Steam and other gaseous compounds are counted only as solids at 0 K, so in a crystal that hydrogen reduces easily the true energy is higher. Where the energy is below zero, the defect would form until it had moved the Fermi level. From H₂ gas at 1000 K and 1 bar, whatever else that would form, H⁺ costs −1.09 eV with the Fermi level at the valence-band top.", "At a charge of −3 the defect can capture a hole from the valence-band top, which frees 2.57 eV. Its luminescence isn't settled, since its levels aren't, so these numbers are only for information. The atoms then rearrange, by 21.9 amu^½ Å in mass-weighted distance, and give 0.74 eV to phonons, so the emission peaks at 1.82 eV. Of that relaxation, 0.15 eV is the correction for the cell's size, mostly for the ions' polarisation beyond it. The motion and its forces are only those within the cell. An atom moves by 1.5 Å or more, so that distance is too long if a like site lies nearer. By the forces that set off that motion, the phonons' mean energy is 48 meV, and so the Huang–Rhys factor is 15. That makes the band 0.45 eV wide at half its height in the cold, and 0.52 eV at 300 K. The two states' parabolas cross 1.1 eV up, which is the classical barrier to capture without light. Any error in HSE06's gap passes into these energies. This capture is at the level (−2/−3), 2.57 eV above the valence-band top and 1.37 eV below the conduction-band bottom. That isn't among the levels above, since the state at a charge of −2 misses being stable by 0.41 eV where it comes nearest. In that state, with one unpaired electron and 56% of the atoms' spin on one Bi, it has 1 Bi at 1.89 Å, 1 O at 2.28 Å and 2 Y at 2.36 to 2.56 Å, and one O atom has moved 1.2 Å away from it.", "At a charge of −3 at least one starting structure didn't settle, or rearranged the whole cell, and is left out.", "These further numbers aren't settled. Another state at a charge of −3 isn't counted, since the whole cell rearranged. If it is counted, then by r²SCAN's own states, at +1, 0, −1, −2 and −3, without the trapped one, (−1/−3) lies 1.23 eV below the conduction-band bottom.", "Another form of this crystal is 2 meV per atom lower, so this one may be unstable to a distortion that this supercell can't hold.", "The remaining notes are on the crystal's structure and ground state.", "Without spin–orbit coupling, a wide gap in r²SCAN of an oxide of Bi is typically within about 10% of the measured edge of absorption."], "on_the_method": {"known_error": "This sort of defect wasn't checked systematically, but donors' levels deeper than 0.1 eV were 0.4 eV from measured ones on average, and anion vacancies' 0.6 eV; formation energies were 0.5 eV off for Schottky and Frenkel pairs, nearly all in halides, and a like calculation of neutral oxygen vacancies was 0.8 eV off."}}, "run_times": {"this_property": ["Our DFT code, r²SCAN single point (20 atoms, 36 k-points): 16 s on 4 vCPUs (Intel Xeon).", "Our DFT code, HSE06 single point with band energies (20 atoms, 24 k-points, bands at 3 k-points): 76 s on 16 vCPUs (AMD EPYC).", "Our DFT code, r²SCAN single point with band energies (20 atoms, 64 k-points, bands at 4 k-points): 13 s on 4 vCPUs (AMD EPYC).", "Our DFT code, r²SCAN DFPT Γ-point phonons, permittivity and Born charges with their ground state (20 atoms, 36 k-points, further k-points of its own for the field's response): 62 s on 16 vCPUs (AMD EPYC).", "pydefect, finite-size charge corrections, 31 runs: 2 to 4 s each on 4 vCPUs (AMD EPYC), summing to 86 s.", "Its runs, timed or not, include those on the perfect crystal, and any on an element, but not those behind its hull of competing phases."]}}